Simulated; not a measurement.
{"formula": "Ba4CaZr5O15", "space_group": "P4/m", "property": "relaxed structure and formation energy", "method": {"name": "r²SCAN", "program": "dft", "known_error": "On oxides and halides in our tests, it missed measured formation enthalpies by 0.07 eV per atom and volumes by 1% on average. Its competing phases and elements may have used any of our builds. Put on one zero, their energies agreed within 0.13 meV per atom in nine of ten, but about one magnetic run in fifty ended in another state."}, "notes": ["A learned potential took the relaxation's first steps, and DFT finished it. No distortion of lower symmetry was looked for, except any that an order of spins or orbitals brings, so the crystal may be unstable against one.", "The hull is built from a list of measured and predicted phases of these elements, in the same method. Most of those were relaxed by a learned potential and then loosely by DFT, which in a few left the potential's cell as it was.", "In our tests the cohesive energies of 22 transition metals missed by 0.4 eV per atom on average, and a compound carries its elements' errors in proportion.", "A label such as Zr1 counts that element's sites, in the structure's order.", "The formation energy is relative to bcc Ba, fcc Ca, ω-Zr (lower in r²SCAN than its usual form) and O₂ molecules.", "The relaxed crystal is itself among the listed phases, one from the Materials Project.", "The gap in r²SCAN is typically 20 to 30% too narrow, by our tests."], "caution": "Some of these results are doubtful; see the notes after them.", "values": {"formation_energy_eV_per_atom": -3.555, "energy_above_hull_meV_per_atom": 40, "cohesive_energy_eV_per_atom": 6.81, "band_gap_eV": 3.76, "density_g_per_cm3": 5.82, "volume_Å3_per_atom": 14.67, "magnetic_order": "none", "dimensions_of_bonding": 3, "is_polar": false, "nearest_neighbours_Å": {"Zr–O": 2.07, "Ca–O": 2.87, "Ba–O": 2.94}, "neighbours": {"Ba": "12 O at 2.94 to 3.05 Å [BaO₁₂ cuboctahedron]", "Ca": "12 O (4 at 2.87 and 8 at 2.93 Å) [CaO₁₂ cuboctahedron]", "Zr1 and Zr2": "6 O at 2.07 to 2.12 Å [ZrO₆ octahedron]", "O1, O2 and O5": "2 Zr at 2.09 to 2.12 Å (179 to 180° apart) and 4 Ba at 2.94 to 2.99 Å", "O3": "2 Zr at 2.09 Å (177° apart), 1 Ca at 2.87 Å and 3 Ba (2 at 2.95 and 1 at 3.05 Å)", "O4": "2 Zr at 2.07 Å (179° apart), 2 Ca at 2.93 Å and 2 Ba at 2.98 Å"}, "shortest_distances_of_other_pairs_Å": {"Ca–Zr": 3.6, "Ba–Zr": 3.62}, "lowest_mixture_of_other_formulas": [{"formula": "BaZrO3", "space_group": "Pm-3m", "share_of_atoms": 0.8, "formation_energy_eV_per_atom": -3.596, "structure_is_from": "the Materials Project"}, {"formula": "CaZrO3", "space_group": "Pnma", "share_of_atoms": 0.2, "formation_energy_eV_per_atom": -3.595, "structure_is_from": "the Materials Project"}], "energy_above_that_mixture_meV_per_atom": 40}, "structure": {"cell": {"a": 9.359, "c": 4.188}, "sites": [["Ba", "4j", 0.1992, 0.3987, 0], ["Ca", "1a", 0, 0, 0], ["Zr", "1d", 0.5, 0.5, 0.5], ["Zr", "4k", 0.0988, 0.7034, 0.5], ["O", "1c", 0.5, 0.5, 0], ["O", "2f", 0, 0.5, 0.5], ["O", "4j", 0.0969, 0.7086, 0], ["O", "4k", 0.0977, 0.1955, 0.5], ["O", "4k", 0.3007, 0.6035, 0.5]], "relaxed_in": "r²SCAN", "before_relaxation": {"source": "a calculated one from the Materials Project", "space_group": "P4/m", "cell": {"a": 9.466, "c": 4.235}, "sites": [["Ba", "4j", 0.1999, 0.3998, 0], ["Ca", "1a", 0, 0, 0], ["Zr", "1d", 0.5, 0.5, 0.5], ["Zr", "4k", 0.0996, 0.7013, 0.5], ["O", "1c", 0.5, 0.5, 0], ["O", "2f", 0, 0.5, 0.5], ["O", "4j", 0.0995, 0.7015, 0], ["O", "4k", 0.0991, 0.1982, 0.5], ["O", "4k", 0.2998, 0.6002, 0.5]]}}, "notes_on_the_results": {"notes": ["Through its 12 O, Ba shares faces with 5 Ba, 1 Ca and 8 Zr, and corners with 9 Ba and 3 Ca. Through its 12 O, Ca shares faces with 4 Ba, 2 Ca and 8 Zr, and corners with 12 Ba. Through its 6 O, Zr1 shares faces with 8 Ba, and corners with 6 Zr (Zr–O–Zr 179 to 180°). Through its 6 O, Zr2 shares faces with 6 Ba and 2 Ca, and corners with 6 Zr (Zr–O–Zr 177 to 180°).", "Another structure of this formula, one from the Materials Project in space group I-42m, lies 11 meV per atom below the crystal. That structure has a formation energy of −3.567 eV per atom and 14.5 Å³ per atom, and is listed with 50 atoms in its primitive cell. On its own mesh of k-points, that structure's gap is 3.9 eV in r²SCAN.", "No moments survive from a start with parallel spins.", "Whether the band gap is direct is left open, since the calculated cell is nearly 5 copies of a smaller one, whose bands it folds together."]}, "run_times": {"relaxation_and_ground_state": ["The learned potential PET-MAD, first guess at the structure, which DFT may not use (25 atoms): 19 s on 4 vCPUs (AMD EPYC).", "r²SCAN single point (25 atoms, 24 k-points, spin-polarised): 20 s on 4 vCPUs (AMD EPYC).", "r²SCAN single point (25 atoms, 108 k-points): 8 s on 16 vCPUs (AMD EPYC).", "r²SCAN relaxation (25 atoms, 24 k-points, 5 steps): 10 s on 16 vCPUs (AMD EPYC).", "r²SCAN single point with band energies, 2 runs (25 atoms, 24 k-points): 13 s (bands at 41 k-points) and 13 s (bands at 47 k-points) on 16 vCPUs (AMD EPYC).", "r²SCAN single point with band energies (25 atoms, 24 k-points, bands at 13 k-points): 15 s on 4 vCPUs (AMD EPYC).", "Together these used 15 vCPU-minutes."]}}